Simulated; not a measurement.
{"formula": "Pb0.255Ba0.745S", "space_group": "Fm-3m", "property": "random alloy", "of": {"alloy": "Pb1-xBaxS", "x": 0.745}, "method": {"name": "r²SCAN+rVV10 on a special quasirandom cell of 110 atoms, at 0 K and without the entropy of mixing; the gap is HSE06's without spin–orbit coupling, self-consistent on one k-point, plus what a dense mesh adds in the end members, and with degenerate band edges averaged", "program": "The DFT code, and icet 4.0 for the arrangement", "known_error": "In our tests on seven alloys with a gap and no moments, whose interaction parameters were between 0 and 0.25 eV, those lay 0.03 eV from measured or fitted values on average, usually above."}, "notes": ["The distances are means over each shared site's 6 nearest atoms.", "The formation energy is relative to bcc Ba, fcc Pb and orthorhombic S₈.", "Our list of phases has no other structure of this formula, so none was compared."], "values": {"band_gap_eV": null, "end_members_gaps_in_this_structure_eV": {"PbS": 0.8, "BaS": 3.12}, "mixing_energy_meV_per_atom": 9.9, "interaction_parameter_eV_per_shared_site": 0.105, "formation_energy_eV_per_atom": -1.986, "density_g_per_cm3": 5.0, "volume_Å3_per_atom": 31.07, "volume_above_vegards_law_percent": 0.5, "mean_nearest_neighbour_distances_Å": {"Pb–S": 3.09, "Ba–S": 3.17}}, "structure": {"cell": {"a": 6.288}, "sites": [[{"Pb": 0.255, "Ba": 0.745}, "4a", 0, 0, 0], ["S", "4b", 0.5, 0.5, 0.5]], "relaxed_in": "r²SCAN+rVV10", "starting_structure": "one between the relaxed PbS and BaS, both begun in the structure of PbS, which is a measured one from the Crystallography Open Database"}, "ground_state": {"method": "r²SCAN+rVV10", "program": "dft", "energy_above_hull_meV_per_atom": 10}, "notes_on_the_results": {"notes": ["Its gap in HSE06 has no value. Taken as they stand, this cell's levels give 2.91 eV, but that is 0.4 eV above the line between the end members' gaps, and so small a cell probably lacks the clusters that would narrow it.", "The structure is the supercell's average, in PbS's symmetry, and the atoms lie up to 0.25 Å from its sites. A learned potential took the relaxation's first steps, and DFT finished it."]}, "run_times": {"this_property": ["r²SCAN+rVV10 single point, 7 runs (2 atoms): from 3 s (6×6×6 k-mesh) to 11 s (440 k-points) on 4 vCPUs, summing to 43 s.", "r²SCAN+rVV10 relaxation, 5 runs (2 atoms): from 5 s (7×7×7 k-mesh, 5 steps) to 6 s (5×5×5 k-mesh, 2 steps) on 4 vCPUs, summing to 28 s.", "r²SCAN+rVV10 relaxation (110 atoms, 2×2×2 k-mesh, 5 steps): 2.9 min on 16 vCPUs (AMD EPYC).", "r²SCAN+rVV10 single point with band energies, 7 runs (2 atoms): from 3 s (432 k-points, bands at 12 k-points) to 9 s (432 k-points, bands at 97 k-points) on 4 vCPUs, summing to 41 s.", "r²SCAN+rVV10 single point with band energies (110 atoms, 1 k-point, bands at 8 k-points): 61 s on 16 vCPUs (AMD EPYC).", "r²SCAN+rVV10+SOC single point with band energies, 4 runs (2 atoms): from 3 s (6×6×6 k-mesh, bands at 7 k-points) to 9 s (55 k-points, bands at 3 k-points) on 4 vCPUs, summing to 25 s.", "r²SCAN+rVV10+SOC single point with band energies (110 atoms, 1 k-point, bands at 2 k-points): 2.5 min on 16 vCPUs (AMD EPYC).", "The learned potential PET-MAD, first guess at the structure, which DFT may not use (2 atoms): 12 s on 4 vCPUs (Intel Xeon).", "The learned potential PET-MAD, relaxations of the shaken end members, with the choice of their supercell (110 atoms): 27 s on 4 vCPUs (Intel Xeon).", "HSE06 single point with band energies, 4 runs (2 atoms, bands at 3 k-points): from 6 s (5×5×5 k-mesh) to 13 s (55 k-points) on 16 vCPUs (AMD EPYC), summing to 35 s.", "icet and the learned potential PET-MAD, search for a special quasirandom structure, and its relaxation to start DFT from (110 atoms): 50 s on 4 vCPUs (Intel Xeon).", "HSE06 single point with unfolded bands (110 atoms, 1 k-point, bands at 3 k-points): 48 min on 32 vCPUs (AMD EPYC).", "Together these used 28 vCPU-hours.", "Of these, the runs added for a random alloy's supercell (methods run: r²SCAN+rVV10, a learned potential, HSE06, r²SCAN+rVV10+SOC) used 28 vCPU-hours.", "A calculation may also rest on runs that weren't added for it.", "Its runs, timed or not, include those on its pure end members."]}}